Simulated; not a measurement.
{"formula": "LaMgFe2O6", "space_group": "P1", "property": "effective masses", "method": {"name": "r²SCAN+U without spin–orbit coupling or phonons, as the bare bands' conductivity masses, averaged over each edge's carriers at 300 K", "program": "The DFT code and BoltzTraP2 26.3.1", "known_error": "We have no test on magnets, whose masses depend strongly on the functional and the U."}, "notes": ["A carrier's mass is the harmonic mean over directions.", "The distance to the next band is the least at one k-point, among the states within 0.1 eV of the edge.", "A density-of-states mass is that of one band with both spins which would hold as many carriers.", "The moments are held in their order, which a real crystal may have lost at 300 K. Another order, even of nearly the same energy, can halve or double a heavy mass.", "These masses can depend strongly on the U, and with the same U two codes differed by a quarter in one of our tests. Real carriers in such a crystal may hop as small polarons, which are left out.", "Coordinates of k are in the reciprocal axes of the conventional cell.", "The remaining notes are on the crystal's structure and ground state.", "In our tests on oxides, the gap in r²SCAN with a U missed measured ones by 0.5 eV on average, and was about as often too wide as too narrow.", "r²SCAN+U can choose the wrong magnetic order, or give one to a crystal that really has none."], "caution": "Some of these results are doubtful; see the notes after them.", "values": {"electron_mass_mₑ": 0.61, "electron_masses_by_direction_mₑ": {"at 6° from [110]": 0.28, "at 3° from c": 1.1, "at 8° from [1−10]": 1.9}, "electron_density_of_states_mass_mₑ": 1.6, "effective_density_of_conduction_states_at_300_K_per_cm3": 5.1e+19, "conduction_bottom_at": "zone-boundary point k = (0, 0.5, 0)", "distance_to_the_next_conduction_band_of_its_spin_eV": 0.1, "distance_to_the_conduction_bottom_of_the_other_spin_eV": 0.87, "hole_mass_mₑ": 0.75, "hole_masses_by_direction_mₑ": {"at 4° from [110]": 0.34, "at 6° from [1−11]": 1.8, "at 4° from [1−1−1]": 2.2}, "hole_density_of_states_mass_mₑ": 1.3, "effective_density_of_valence_states_at_300_K_per_cm3": 3.8e+19, "valence_top_at": "zone-boundary point k = (0.5, 0, −0.5)", "distance_to_the_next_valence_band_of_its_spin_eV": 0.07, "distance_to_the_valence_top_of_the_other_spin_eV": 0.19}, "structure": {"cell": {"a": 5.345, "b": 5.483, "c": 7.569, "alpha": 91.82, "beta": 90.18, "gamma": 90.01}, "sites": [["La", "1a", 0, 0, 0], ["La", "1a", 0.4946, 0.4888, 0.4847], ["Mg", "1a", 0.4995, 0.5832, 0.9498], ["Mg", "1a", 0.9931, 0.9052, 0.5359], ["Fe", "1a", 0.4957, 0.9939, 0.2465], ["Fe", "1a", 0.4985, 0.0125, 0.7381], ["Fe", "1a", 0.9943, 0.4931, 0.2384], ["Fe", "1a", 0.9977, 0.4759, 0.7475], ["O", "1a", 0.0568, 0.5314, 0.4872], ["O", "1a", 0.2084, 0.7891, 0.7717], ["O", "1a", 0.2416, 0.226, 0.2097], ["O", "1a", 0.2872, 0.7064, 0.1827], ["O", "1a", 0.3199, 0.3143, 0.7997], ["O", "1a", 0.379, 0.9976, 0.4859], ["O", "1a", 0.561, 0.9633, 0.0005], ["O", "1a", 0.7048, 0.7047, 0.7145], ["O", "1a", 0.731, 0.2493, 0.2775], ["O", "1a", 0.7722, 0.7891, 0.3058], ["O", "1a", 0.8178, 0.1737, 0.6863], ["O", "1a", 0.878, 0.4936, 0.9987]], "relaxed_in": "r²SCAN+U (U = 2.5 eV on Fe)", "starting_structure": "a calculated one from the Alexandria database"}, "ground_state": {"method": "r²SCAN+U", "program": "dft", "energy_above_hull_meV_per_atom": 110, "magnetic_order": "ferrimagnetic"}, "notes_on_the_results": {"notes": ["HSE06 puts the conduction bottom at zone-boundary point k = (0, 0.5, −0.5), so the electrons' masses may differ from these.", "The gap of these bands, 0.22 eV, is well under HSE06's, 0.68, but HSE06 can overstate the gaps of such compounds, so either may be the nearer.", "The real crystal may be a metal, without these band edges.", "The remaining notes are on the crystal's structure and ground state.", "The crystal's relaxation moved far from the starting structure.", "The crystal's relaxation began in space group Pmn2_1 with 20 atoms in the primitive cell, and didn't keep that symmetry.", "Against the structure on which the magnetic orders were first compared, the lowest one's relaxation strains the crystal by up to 1.6% and shifts atoms by up to 0.34 Å."]}, "run_times": {"this_property": ["r²SCAN+U single point with band energies, 6 runs (20 atoms, 192 k-points, spin-polarised): from 24 s (bands at 1 k-point) to 2.3 min (bands at 320 k-points) on 16 vCPUs, summing to 7.8 min.", "BoltzTraP2, band interpolation and Boltzmann transport (20 atoms, 7 bands, 657 irreducible k-points): 9 s on 4 vCPUs (Intel Xeon).", "Together these used 2.1 vCPU-hours."]}}